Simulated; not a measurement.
{"formula": "NaBi(CO3)2", "space_group": "C2/c", "property": "orbital make-up of the electronic states", "method": {"name": "r²SCAN, with Löwdin's projections of the states", "program": "our DFT code", "known_error": "In our tests on 61 crystals, our DFT code and VASP agreed within 0.05 eV on a centre and 1 point on a share nine times in ten, but another choice of orbitals often changes a share by 10 to 60% of itself, and typically moves a centre by 0.1 eV, or by 0.3 for an early metal's d and 0.7 for a metal's p."}, "notes": ["Our DFT code projects the states on free atoms' orbitals, made orthogonal by Löwdin's method, and our own script averages over energy, so counts and shares are approximate.", "A shell's centre is the mean energy of the middle 80% of its filled states, over all its element's atoms, and its marks are the means around their 10% and 90% points. Its count includes its share of the bonds, so a formally empty shell has one too.", "What a shell has below the lowest energy that is counted, as in the 2s bands of N, O and F, is left out, so its count can be short.", "Energies are from the valence-band top, and states are counted down to −12 eV, or −17 for Bi 6s. A shell may have gaps between its marks, so its centre is a mean and needn't be a level. Weight in a distant band can pull a mark far out, and the centre too.", "The shares of the highest filled and the lowest empty state are means over any states that are degenerate with them. Those within 0.3 eV can differ, since a flatter band nearby can outweigh that state.", "The rest of the states lies in shells that aren't named, such as most elements' outer s, or in no orbital, as between the atoms. Most metals' empty p shells aren't projected on, so their neighbours' counts and shares take in part of that weight.", "These states are calculated without spin–orbit coupling, which would split Bi 6p.", "The remaining notes are on the crystal's structure and ground state.", "With spin–orbit coupling a gap in r²SCAN is usually too narrow, so it needn't be nearer the real one than the gap without."], "caution": "The crystal's structure or ground state is in some doubt; see the notes after the results.", "values": {"filled_shells": {"Bi 6s": {"electrons_per_atom": 1.9, "centre_eV": -8.3, "lower_mark_eV": -10.7, "upper_mark_eV": -1.0}, "Bi 6p": {"electrons_per_atom": 1.3, "centre_eV": -4.44, "lower_mark_eV": -8.0, "upper_mark_eV": -1.6}, "C 2p": {"electrons_per_atom": 1.4, "centre_eV": -6.0, "lower_mark_eV": -7.0, "upper_mark_eV": -4.9}, "O 2p": {"electrons_per_atom": 4.8, "centre_eV": -3.25, "lower_mark_eV": -7.3, "upper_mark_eV": -0.6}}, "shares_within_0.3_eV_of_the_valence_band_top_percent": {"O 2p": 91, "Bi 6s": 6, "Bi 6p": 1, "the rest": 1}, "shares_within_0.3_eV_of_the_conduction_band_bottom_percent": {"Bi 6p": 62, "C 2p": 14, "O 2p": 14, "the rest": 9}, "shares_of_the_highest_filled_state_percent": {"O 2p": 91, "Bi 6s": 6, "Bi 6p": 2, "the rest": 1}, "shares_of_the_lowest_empty_state_percent": {"Bi 6p": 74, "O 2p": 12, "C 2p": 1, "the rest": 13}}, "structure": {"cell": {"a": 8.91, "b": 9.241, "c": 6.335, "beta": 108.29}, "sites": [["Na", "4e", 0, 0.0962, 0.25], ["Bi", "4e", 0, 0.6544, 0.25], ["C", "8f", 0.236, 0.381, 0.1946], ["O", "8f", 0.1258, 0.1467, 0.6667], ["O", "8f", 0.1387, 0.2763, 0.116], ["O", "8f", 0.1998, 0.4894, 0.6287]], "relaxed_in": "r²SCAN", "starting_structure": "a calculated one from the Alexandria database"}, "ground_state": {"method": "r²SCAN", "program": "our DFT code", "energy_above_hull_meV_per_atom": 21, "magnetic_order": "none"}, "notes_on_the_results": {"notes": ["The remaining notes are on the crystal's structure and ground state.", "The crystal's relaxation moved far from the starting structure.", "The crystal lies 21 meV per atom above another structure of this formula, one from our own calculations in space group P2_1.", "Without spin–orbit coupling, a wide gap in r²SCAN of an oxide of Bi is typically within about 10% of the measured edge of absorption."]}, "run_times": {"this_property": ["Our DFT code, r²SCAN single point with density of states (20 atoms, 4×4×4 k-mesh, 9×9×9 k-mesh for the density of states): 95 s on 16 vCPUs (Intel Xeon)."]}}